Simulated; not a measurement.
{"formula": "CuSCN", "space_group": "P6_3mc", "property": "infrared spectrum", "method": {"name": "r²SCAN, from the harmonic vibrations at Γ and the Born charges", "program": "dft", "known_error": "In our tests of r²SCAN on 200 measured infrared and Raman lines of 41 crystals, half of the frequencies were within 1.6% and nine in ten within 7%, soft ones worst, but no intensity was compared with a measurement."}, "notes": ["By symmetry, the optical modes are 4E2, seen in Raman spectra alone; 3A1 + 3E1, seen in both Raman and infrared spectra; and 4B1, seen in neither.", "Only a few kinds of bond are examined in naming a mode's motion, so it may also stretch others.", "The lines are at their harmonic, transverse frequencies. Stability away from Γ wasn't calculated. Intensities are areas, averaged over directions and for a mole of the formula as it's written. A relative one has the largest as 100, and is null where symmetry forbids the line. Brackets give the direction of the field that is absorbed. Only the main shares of the kinetic energy are given.", "The remaining notes are on the crystal's structure and ground state.", "r²SCAN puts Cu's and Ag's filled d levels too high, so such a compound's gap is typically 0.6 to 1.1 eV too narrow, and can close."], "structure": {"cell": {"a": 3.789, "c": 10.915}, "sites": [["Cu", "2b", "1/3", "2/3", 0], ["C", "2b", "1/3", "2/3", 0.2793], ["N", "2b", "1/3", "2/3", 0.1726], ["S", "2b", "1/3", "2/3", 0.4315]], "relaxed_in": "r²SCAN", "starting_structure": "a calculated one from the Materials Project"}, "values": {"infrared_active_lines": 6, "strongest_line_cm-1": 2197, "its_intensity_km_per_mol": 326, "total_intensity_km_per_mol": 403, "highest_polar_longitudinal_frequency_cm-1": 2206, "lines": [{"frequency_cm-1": 26, "symmetry": "E2", "relative_intensity": null, "raman_active": true, "kinetic_energy": "Cu 68%, S 29%"}, {"frequency_cm-1": 120, "symmetry": "E1 (⊥ c)", "relative_intensity": 12, "raman_active": true, "kinetic_energy": "N 50%, Cu 30%, C 20%"}, {"frequency_cm-1": 145, "symmetry": "E2", "relative_intensity": null, "raman_active": true, "kinetic_energy": "N 77%, C 22%", "motion": "turns SCN groups"}, {"frequency_cm-1": 160, "symmetry": "B1", "relative_intensity": null, "raman_active": false, "kinetic_energy": "Cu 82%"}, {"frequency_cm-1": 188, "symmetry": "E2", "relative_intensity": null, "raman_active": true, "kinetic_energy": "S 62%, Cu 31%"}, {"frequency_cm-1": 205, "symmetry": "E1 (⊥ c)", "relative_intensity": 0, "raman_active": true, "kinetic_energy": "S 68%, Cu 18%", "motion": "turns SCN groups"}, {"frequency_cm-1": 276, "symmetry": "A1 (∥ c)", "relative_intensity": 1, "raman_active": true, "kinetic_energy": "Cu 47%, S 38%"}, {"frequency_cm-1": 298, "symmetry": "B1", "relative_intensity": null, "raman_active": false, "kinetic_energy": "S 58%, Cu 17%", "motion": "shifts SCN groups"}, {"frequency_cm-1": 420, "symmetry": "E2", "relative_intensity": null, "raman_active": true, "kinetic_energy": "C 71%, N 20%", "motion": "bends SCN groups"}, {"frequency_cm-1": 426, "symmetry": "E1 (⊥ c)", "relative_intensity": 0, "raman_active": true, "kinetic_energy": "C 70%, N 24%", "motion": "bends SCN groups"}, {"frequency_cm-1": 771, "symmetry": "B1", "relative_intensity": null, "raman_active": false, "kinetic_energy": "N 42%, S 33%, C 25%", "motion": "stretches C–S"}, {"frequency_cm-1": 782, "symmetry": "A1 (∥ c)", "relative_intensity": 10, "raman_active": true, "kinetic_energy": "N 39%, S 35%, C 25%", "motion": "stretches C–S"}, {"frequency_cm-1": 2197, "symmetry": "A1 (∥ c)", "relative_intensity": 100, "raman_active": true, "kinetic_energy": "C 58%, N 42%", "motion": "stretches C–N"}, {"frequency_cm-1": 2204, "symmetry": "B1", "relative_intensity": null, "raman_active": false, "kinetic_energy": "C 58%, N 41%", "motion": "stretches C–N"}]}, "ground_state": {"method": "r²SCAN", "program": "dft", "energy_above_hull_meV_per_atom": 286, "magnetic_order": "none"}, "notes_on_the_results": {"notes": ["The Born charges, as means over directions and each element's atoms, are 0.55 for Cu, 0.39 for C, −0.54 for N and −0.40 for S. A line's dipole needn't follow from the mean Born charges, since their principal values run from −0.30 to 1.77 for C, from −1.05 to −0.29 for N and from −1.00 to −0.10 for S."]}, "run_times": {"this_property": ["r²SCAN DFPT Γ-point phonons, permittivity and Born charges with their ground state (8 atoms, 147 k-points, further k-points of its own for the field's response): 1.9 min on 4 vCPUs (Intel Xeon Platinum 8259CL)."]}}